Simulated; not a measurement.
{"formula": "Cs2PbCl6", "space_group": "Fm-3m", "property": "refractive index and optical absorption", "method": {"name": "r²SCAN+rVV10 by independent particles, moved to HSE06's gap, without excitons, local fields, phonons or spin–orbit coupling", "program": "dft", "known_error": "In our tests on 54 crystals with direct gaps over 1.2 eV, it missed the refractive index measured below the gap by 3% on average, while Abbe numbers were about a quarter too high, and absorption near the edge was often only half the measured."}, "notes": ["If p, d or f levels of Pb form a band edge, spin–orbit coupling mixes them, which can brighten a weak or forbidden transition, though not one that parity forbids.", "The onsets share the error of HSE06's gap. In our tests on 150 semiconductors to which it gave 1 to 4 eV, HSE06 missed the measured gap by 0.3 eV on average, and was up to about 1 eV too narrow in ionic ones.", "The remaining notes are on the crystal's structure and ground state.", "The gap of a halide in r²SCAN+rVV10 is typically 25 to 35% too narrow, by our tests."], "caution": "Some of these results are doubtful; see the notes after them.", "values": {"refractive_index_at_long_wavelengths": 1.85, "electronic_permittivity": 3.41, "refractive_index_at_589_nm": 1.93, "abbe_number": null, "onset_of_direct_absorption_at_1_per_μm_eV": 2.74, "onset_above_band_gap_eV": 0.31, "onset_of_direct_absorption_at_10_per_μm_eV": 3.39, "direct_absorption_at_589_nm_per_μm": 0, "efficiency_of_an_ideal_solar_cell_0.5_μm_thick_by_direct_absorption_percent": 7.1}, "structure": {"cell": {"a": 10.363}, "sites": [["Cs", "8c", 0.25, 0.25, 0.25], ["Pb", "4a", 0, 0, 0], ["Cl", "24e", 0.2454, 0, 0]], "relaxed_in": "r²SCAN+rVV10", "starting_structure": "a measured one from the Crystallography Open Database"}, "ground_state": {"method": "r²SCAN+rVV10", "program": "dft", "energy_above_hull_meV_per_atom": 0, "magnetic_order": "none"}, "notes_on_the_results": {"notes": ["Every transition is moved up by 0.84 eV, which makes the least direct gap 2.43 eV, as in HSE06. That is also its band gap.", "The transition across r²SCAN+rVV10's least direct gap, at Γ, is forbidden or nearly so: its Kane energy 2|p|²/m is under 0.01 eV. The first transition at that point whose mean Kane energy is 1 eV or more lies 0.31 eV higher.", "Direct absorption that is under 1 per μm, but can still matter in a thick piece, begins at the least direct gap of 2.43 eV.", "Up to 9 eV, the mean ε₂, smoothed, has peaks of 1.5 at 3.6 eV and 4.4 at 5.7 eV.", "The index rises by 0.0979 from 656 to 486 nm, for an Abbe number of 9.5, which doesn't count, since the crystal absorbs at or near those wavelengths.", "Sunlight (AM1.5G) offers 7.0 mA/cm² above the band gap of 2.43 eV, of which a film 500 nm thick on a mirror, with no reflection at its front, absorbs 3.6. With only the radiative loss of a perfect absorber with that gap, a film's efficiency would be 7.1%."]}, "run_times": {"this_property": ["HSE06 single point (9 atoms, 4×4×4 k-mesh): 12 s on 16 vCPUs (AMD EPYC).", "r²SCAN+rVV10 single point with independent-particle optics, 2 runs (9 atoms, 4×4×4 k-mesh): 12 s (1 k-point for the optics, 18 empty bands) and 63 s (49 empty bands) on 4 vCPUs (AMD EPYC).", "Together these used 8.2 vCPU-minutes."]}}